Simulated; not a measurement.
{"formula": "Hg2CdS3", "space_group": "Cmc2_1", "property": "spin–orbit splittings at the band edges", "method": {"name": "r²SCAN with spin–orbit coupling", "program": "dft", "known_error": "In our tests on 11 semiconductors with no atom heavier than tellurium, r²SCAN's split-off energies were typically 5% under the measured ones (in Carrier and Wei, arXiv:cond-mat/0403409), while its gaps are usually too narrow, and its spin splittings have had only one test against measurement (Sakano et al., arXiv:1205.3005)."}, "notes": ["The bands, and so the gap, were made self-consistent with spin–orbit coupling, with no atom moved."], "caution": "Some of these results are doubtful; see the notes after them.", "values": {"r²SCAN_gap_without_the_coupling_eV": 0.46, "r²SCAN_gap_with_the_coupling_eV": 0.42, "valence_top_at": "Γ", "conduction_bottom_at": "Γ", "valence_spin_splitting_meV": 0, "valence_spin_splitting_coefficient_α_eV_Å": 0.14, "conduction_spin_splitting_meV": 0, "conduction_spin_splitting_coefficient_α_eV_Å": 0.07}, "structure": {"cell": {"a": 12.475, "b": 7.204, "c": 6.789}, "sites": [["Hg", "8b", 0.1667, 0.1674, 0], ["Cd", "4a", 0, 0.3338, 0.4987], ["S", "4a", 0, 0.3359, 0.1254], ["S", "8b", 0.1655, 0.1673, 0.6227]], "relaxed_in": "r²SCAN+rVV10", "starting_structure": "a calculated one from the Alexandria database"}, "ground_state": {"method": "r²SCAN+rVV10", "program": "dft", "energy_above_hull_meV_per_atom": 32, "magnetic_order": "none"}, "notes_on_the_results": {"notes": ["r²SCAN's gap with the coupling, 0.42 eV, is well under HSE06's with spin–orbit coupling, 1.02, which can make the spin splittings many times too large.", "Without the coupling, the valence edge at Γ has three levels within 87 meV. With it, the second pair of levels there lies 47 meV lower than the first, and the third 120 meV lower. The closest fit to one threefold level has a split-off energy of 60 meV, with the reverse of the coupling's sign in p orbitals. That doesn't count as a value, since unrelated levels can fit an energy so far under their spread by chance.", "Without the coupling, the conduction edge isn't a threefold level that lies clear of the other bands, so it gets no split-off energy.", "Spins at the valence edge: the band's two branches lie within 1 meV of each other. Near Γ they part by 2αk, with a linear coefficient α of 0.14 eV Å across [0 0 1] and next to nothing along it. The two branches carry next to no spin. What they have is about 3% of a full spin, and its share on one axis, 56%, doesn't count.", "Spins at the conduction edge: the band's two branches lie within 1 meV of each other. Near Γ they part by 2αk, with a linear coefficient α of 0.07 eV Å along [0 1 0], 0.06 along [1 0 0], and next to nothing at right angles to both. The spins circle round the point at right angles to k, in Rashba's pattern. Their component along any one axis makes up at most 62% of their squared length, with each direction of k weighted by its splitting squared. Rashba's pattern makes up 99% of the spins' squared length, with the same weights.", "The remaining notes are on the crystal's structure and ground state.", "In r²SCAN+rVV10, a gap as narrow as this crystal's is often half the real one, or less."]}, "run_times": {"this_property": ["r²SCAN single point, 2 runs (12 atoms): 14 s (36 k-points) and 30 s (120 k-points) on 4 vCPUs (AMD EPYC).", "r²SCAN single point with band energies (12 atoms, 96 k-points, bands at 92 k-points): 23 s on 16 vCPUs (AMD EPYC).", "r²SCAN single point with band energies (12 atoms, 96 k-points, bands at 4 k-points): 19 s on 4 vCPUs (AMD EPYC).", "r²SCAN+SOC single point with band energies (12 atoms, 60 k-points, with a search for the band edges over many further k-points): 89 s on 16 vCPUs (AMD EPYC).", "Together these used 34 vCPU-minutes."]}}